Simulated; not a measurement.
{"formula": "LaBiO4", "space_group": "I4_1/a", "property": "quasiparticle band gap", "method": {"name": "G₀W₀ from r²SCAN, without phonons or spin–orbit coupling, but for the values that name the coupling", "program": "dft", "known_error": "In our tests on nine simple compounds of Tl, Pb or Bi, G₀W₀ from r²SCAN was 0.3 eV too wide on average with spin–orbit coupling."}, "notes": ["For the gap with spin–orbit coupling, each band edge is moved as the coupling moves it in r²SCAN.", "Excitons absorb light below this gap: by some tens of meV in a covalent semiconductor, by up to several tenths of an eV in an oxide, and by 1 to 4 eV where molecular ions or separate groups, such as NO₂⁻ or VO₄³⁻, hold them.", "The DFT code gives the quasiparticle levels, and our own scripts extrapolate them in plane waves and k-points and interpolate them onto a denser mesh of k-points.", "Coordinates of k are in the reciprocal axes of the conventional cell."], "caution": "Some of these results are doubtful; see the notes after them.", "structure": {"origin_choice": 2, "cell": {"a": 5.54, "c": 11.72}, "sites": [["La", "4a", 0, 0.25, 0.125], ["Bi", "4b", 0, 0.25, 0.625], ["O", "16f", 0.1842, 0.002, 0.7165]], "relaxed_in": "r²SCAN", "starting_structure": "a guess, made by putting other elements into another crystal's structure, and relaxing or resizing it with learned potentials"}, "values": {"band_gap_eV": 2.94, "gap_type": "indirect, but nearly direct", "valence_top_at": "near k = (0.56, 0.06, 0)", "conduction_bottom_at": "Γ", "least_direct_gap_eV": 3.0, "least_direct_gap_at": "Γ", "numerical_error_eV": 0.06, "quasiparticle_weight_at_valence_top": 0.72, "quasiparticle_weight_at_conduction_bottom": 0.78, "gap_between_the_same_states_in_r²SCAN_eV": 1.63, "gap_between_the_same_states_with_bare_exchange_eV": 10.4, "band_gap_with_spin_orbit_eV": 2.97, "least_direct_gap_with_spin_orbit_eV": 3.02}, "ground_state": {"method": "r²SCAN", "program": "dft", "energy_above_hull_meV_per_atom": 27, "band_gap_eV": 1.63, "band_gap_with_spin_orbit_eV": 1.66, "magnetic_order": "none"}, "notes_on_the_results": {"notes": ["Other k-points, in another valley or along a flat band, lie so near an edge in energy that whether the gap is direct is too close to tell. Taken at face value, the valence band is 0.03 eV lower at a point near k = (0.17, 0.5, 0) than at a point near k = (0.56, 0.06, 0).", "On 64 k-points, with the screening and the empty bands cut off at 100 eV, G₀W₀'s gap is an unconverged 2.80 eV. Extrapolating the mesh, from 27 and 64 points, changes that by 0.00 eV. Extrapolating the basis, by runs with harder PAW files and cutoffs of up to 260 eV on a coarser mesh, and by a remainder that is fitted to higher cutoffs in small cells, changes it by +0.14 eV. An edge lies between the mesh's points, where the correction is interpolated. The numerical error is about ±0.06 eV, mostly from the basis.", "The remaining notes are on the crystal's structure and ground state.", "The crystal lies 27 meV per atom above another structure of this formula, one from our own calculations in space group P2_1/c."]}, "run_times": {"this_property": ["G₀W₀@r²SCAN quasiparticle energies with their ground state, 5 runs (12 atoms): from 11 s (4 k-points, 458 bands, 100 eV screening cutoff) to 2.1 min (4 k-points, 1,770 bands, 260 eV screening cutoff) on 4 vCPUs (Intel Xeon), summing to 3.7 min.", "G₀W₀@r²SCAN quasiparticle energies with their ground state (12 atoms, 4×4×4 k-mesh, 458 bands, 100 eV screening cutoff): 37 s on 16 vCPUs (Intel Xeon).", "r²SCAN single point with band energies, 2 runs (12 atoms, 4×4×4 k-mesh): 8 s (bands at 2 k-points) and 14 s (bands at 12 k-points) on 4 vCPUs (Intel Xeon).", "r²SCAN+SOC single point with band energies (12 atoms, 4×4×4 k-mesh, with a search for the band edges over many further k-points): 10 s on 16 vCPUs (Intel Xeon).", "Together these used 29 vCPU-minutes."]}}